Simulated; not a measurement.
{"property": "migration barrier, by several methods", "host": "Ga2O3", "host_structure": "β-phase", "defect": "interstitial Zr", "charge": 4, "unpaired_electrons": 0, "definition": "The highest point of the lowest path that was found on which the guest can travel without end in at least one direction, counted from the defect's lowest form (a form is a relaxed local minimum), at a fixed charge and spin. As for diffusion in equilibrium, the path needn't pass through that form, though a guest that starts there has to get out of it first. The guest may take a host atom's site while that atom stays beside it (within 3.3 Å for the lowest form, unless the path has a lower one, and about 4.5 Å on the way, or 0.3 Å more in the larger cell). It leaves out the energy to form the defect, and any trapping at others. That path is r²SCAN's, for travel along [0 1 0]. A rough first look in r²SCAN tried the charges +4, +3 and +2. This one was taken as the lowest of those over part of the gap. It needn't be the stable one at a given Fermi level.", "in_every_method": "The structures are r²SCAN's, in fixed supercells on the host's r²SCAN lattice, and the other methods' values are at those. A method shares the doubts of those that it builds on. There is no zero-point, thermal or spin–orbit term, and the two functionals have no added dispersion term. The values are for supercells with no spin polarisation, and a state with opposite moments on two parts of the defect can be lower. A charged cell has a uniform background, and no correction, which would nearly cancel in a barrier.", "check_against_measurements": "The only measured barriers of interstitials in oxides were of H, Li and He in TiO₂, SnO₂ and In₂O₃. The methods agreed far better with each other than with those. The search can miss a lower form or path, which no later method would mend, and a measured barrier can include trapping or be along a harder direction.", "methods": [{"method": "r²SCAN", "program": "dft", "how": "Plane-wave PAW DFT, on the host's r²SCAN lattice, with the supercell fixed and all atoms free. Forms were relaxed from many starts and joined by climbing-image elastic bands, in r²SCAN at 420 eV, in 90 sites with one mean-value k-point. The search then went on from its low forms and hops in 240 sites with one mean-value k-point. In all it took 276 relaxations and 248 bands in r²SCAN. r²SCAN's barrier is from single points on the deciding structures, at 520 eV with 2×2×2 k-points. Those runs were made earlier, and aren't among the times below.", "known_error": "It missed 5 measured barriers in oxides by 0.42 eV on average (at worst 1.16 too low).", "doubts": ["Some of these results are doubtful; see the notes after them."], "barrier_eV": 1.42, "notes_on_the_results": {"doubts": ["In r²SCAN a form with the displaced host atom further from the guest, or the host further rearranged, lies up to 0.2 eV below the lowest compact form. It isn't the zero here, so the barrier may be too low by that much, or the defect may break up before it travels."]}}, {"method": "HSE06", "program": "dft", "how": "r²SCAN's value, plus the change from r²SCAN to HSE06 in self-consistent single points, in 90 sites at 520 eV with one mean-value k-point.", "known_error": "It missed 5 measured barriers in oxides by 0.44 eV on average (at worst 1.17 too low).", "doubts": ["Some of these results are doubtful; see the notes after them."], "barrier_eV": 1.47, "notes_on_the_results": {"doubts": ["r²SCAN's value in the smaller cell, where this and the later corrections are taken, differs from the larger cell's by 0.21 eV."]}}, {"method": "RPA+ on r²SCAN's orbitals", "program": "dft", "how": "r²SCAN's value, plus the change from r²SCAN to exact exchange with random-phase correlation and a local short-range correction, evaluated once on r²SCAN's orbitals. That is for the whole cell of 90 sites at 500 eV, without the cores' correlation, at the one k-point (½, ½, 0).", "known_error": "It missed 5 measured barriers in oxides by 0.47 eV on average (at worst 1.16 too low). Another k-point moved its change by up to 0.24 eV in a test with a small gap, and by 0.03 or less in four others.", "barrier_eV": 1.42, "each_run_with_its_scf": ["21.5 minutes on 32 vCPUs, with 23 GiB", "21.4 minutes on 32 vCPUs, with 23 GiB"]}, {"method": "RPA+ on HSE06's orbitals", "program": "dft", "how": "HSE06's value, plus the change from HSE06 to exact exchange with random-phase correlation and a local short-range correction, evaluated once on HSE06's orbitals. That is for the whole cell of 90 sites at 500 eV, without the cores' correlation, at the one k-point (½, ½, 0).", "known_error": "It missed 5 measured barriers in oxides by 0.47 eV on average (at worst 1.16 too low). Other k-points moved its change by up to 0.05 eV in five hops in Si and Ge.", "barrier_eV": 1.43, "each_run_with_its_scf": ["32.2 minutes on 32 vCPUs, with 33 GiB", "26.4 minutes on 32 vCPUs, with 33 GiB"]}, {"method": "CCSD(T) embedded in RPA+", "program": "dft", "how": "The value in RPA+ on HSE06's orbitals, plus the change when coupled cluster with singles, doubles and perturbative triples replaces it for a region around the defect, in the same cell and at the same k-point. It keeps about 8 to 11 virtual natural orbitals for each occupied one, with an MP2 correction for more. The rest of the crystal stays in RPA+.", "known_error": "It missed 5 measured barriers in oxides by 0.46 eV on average (at worst 1.13 too low). A larger region or more virtual orbitals moved it by up to 0.03 eV in five simple closed-shell hops.", "why_null": "It wasn't run, since a region of whole shells, with all the nearest neighbours of the atoms that change, would have over about 48 occupied orbitals, the limit that was set for these machines' memory.", "barrier_eV": null}], "structures": {"about": "r²SCAN's places in the smaller cell, in Å, of the atoms near the change, at the minimum and then at the saddle, where like atoms are paired by nearness. The saddle needn't lie beside the minimum, so the arrows needn't show a single hop, and an atom's periodic image may be nearer to the guest than the place that is shown.", "unit_cell_ang": [[12.255, 0.0, 0.0], [0.0, 3.039, 0.0], [-1.386, 0.0, 5.64]], "supercell_ang": [[0.0, -9.117, 0.0], [7.513, -4.558, -5.64], [10.869, 0.0, 5.64]], "atoms": ["Zr 0.00 0.00 0.00 → 2.31 0.01 -0.75", "Ga 4.89 3.04 -1.77 → 5.82 3.03 -2.68", "Ga 3.07 3.03 -6.48 → 4.46 3.02 -6.08", "Ga 3.23 0.01 -0.36 → 3.77 -0.07 1.52", "Ga 5.29 2.99 -4.49 → 7.18 4.55 -5.22", "Ga 4.40 -0.02 2.91 → 5.47 0.70 3.37", "O 4.09 3.03 -7.88 → 3.99 3.11 -7.85", "O 5.02 -0.17 4.73 → 4.98 0.01 4.90", "O 6.37 3.04 -0.76 → 6.25 3.02 -0.90", "O 4.12 -1.55 -0.06 → 3.84 -1.33 -0.06", "O 3.47 1.52 2.69 → 3.72 1.42 2.74", "O 4.89 1.62 -3.03 → 4.91 1.50 -3.03", "O 3.40 -1.53 2.71 → 3.40 -1.45 2.71", "O 4.91 4.43 -3.04 → 4.86 4.55 -3.04", "O 5.46 4.50 -5.69 → 5.46 4.55 -5.84", "O 3.31 3.02 -4.66 → 3.17 3.06 -4.75", "O 5.56 1.56 -5.69 → 5.56 1.56 -5.80", "O 2.63 0.00 -2.12 → 2.66 0.01 -2.58", "O 5.79 -0.01 1.67 → 5.70 0.02 1.61", "O 4.09 1.65 -0.20 → 3.86 1.32 -0.06", "O 1.87 0.04 0.93 → 1.80 0.05 1.27", "O 7.21 3.00 -4.17 → 7.18 3.05 -3.98", "O 7.37 1.48 3.53 → 7.21 1.42 3.49", "O 1.67 1.68 -6.56 → 1.62 1.56 -6.60", "O 7.19 6.08 -4.00 → 7.16 6.07 -3.99", "O 0.39 -1.66 -1.08 → 0.52 -1.35 -0.88", "O 0.33 1.72 -1.02 → 0.51 1.37 -0.89", "O 2.84 3.03 -2.12 → 2.68 2.97 -2.14", "O 4.07 4.45 -0.20 → 4.06 4.55 -0.06", "Ga 2.83 3.04 -0.24 → 3.08 3.03 -0.35", "Ga 0.82 3.06 -5.21 → 1.23 3.01 -5.39", "O 4.99 3.03 4.73 → 4.94 2.96 4.66", "Ga 4.47 3.03 2.98 → 4.42 3.16 2.91", "Ga 7.49 1.45 -5.44 → 7.42 1.49 -5.34", "Ga 6.00 4.57 0.37 → 5.96 4.56 0.24", "Ga 7.75 0.01 2.31 → 7.98 -0.06 2.24", "Ga 6.02 1.51 0.39 → 6.00 1.52 0.20", "O 5.83 3.04 1.74 → 5.80 3.00 1.63", "Ga 1.48 -1.55 2.39 → 1.48 -1.54 2.54", "Ga 4.62 1.55 5.89 → 4.54 1.51 6.01", "Ga 2.93 4.62 -3.33 → 2.94 4.55 -3.24", "Ga 2.91 1.45 -3.32 → 3.08 1.58 -3.55", "Ga 1.55 1.53 2.42 → 1.46 1.53 2.51", "Ga 4.41 -3.03 2.90 → 4.48 -2.91 2.94", "Ga 6.03 -1.53 0.22 → 6.05 -1.55 0.20", "Ga 4.53 0.06 -5.98 → 4.61 0.00 -6.10", "Ga 5.89 6.03 -2.68 → 5.79 6.07 -2.69", "Ga 5.90 0.04 -2.66 → 5.88 -0.01 -2.69", "Ga 3.12 -3.05 -0.36 → 3.06 -3.04 -0.34", "Ga 7.28 7.64 -5.30 → 7.45 7.61 -5.35", "Ga 4.47 6.04 -5.99 → 4.49 6.09 -6.00", "O 6.27 0.05 -0.88 → 6.30 -0.02 -0.90", "O -1.21 -0.01 -2.88 → -1.11 0.01 -2.89", "Ga -0.32 1.57 -2.74 → -0.12 1.55 -2.69", "Ga -0.25 -1.57 -2.79 → -0.14 -1.54 -2.66", "Ga 4.38 1.49 -8.98 → 4.36 1.53 -8.95", "O 8.66 4.56 -2.17 → 8.59 4.57 -2.01", "Ga 3.02 -1.52 -3.27 → 3.07 -1.58 -3.52", "O 8.65 1.49 -2.15 → 8.65 1.48 -2.06"]}, "run_times": ["r²SCAN single point, in the DFT code, 2 runs (91 atoms): 7 to 8 s each on 16 vCPUs (AMD EPYC).", "HSE06 single point, in the DFT code, 2 runs (91 atoms): 55 s each on 16 vCPUs (AMD EPYC).", "RPA+ single point on r²SCAN's orbitals, in the DFT code, 2 runs (91 atoms): 1,282 to 1,290 s each on 32 vCPUs (AMD EPYC).", "RPA+ single point on HSE06's orbitals, in the DFT code, 2 runs (91 atoms): 1,585 to 1,931 s each on 32 vCPUs (AMD EPYC)."]}